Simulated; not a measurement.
{"formula": "LaP", "space_group": "Fm-3m", "property": "point defect", "of": {"defect": "O on P's site"}, "method": {"name": "HSE06 supercell at one k-point, with the atoms held where r²SCAN+rVV10 left them after a search in PBEsol, and corrected for its size", "program": "VASP 6.6.1, with our DFT code for the band gap and the permittivities, and pydefect 0.10.1 for the correction", "known_error": "Twenty donors' levels were 0.13 eV from measured ones on average, but the eight deeper than 0.1 eV were 0.3 off and the worst 1.2; those tests had no host whose gap r²SCAN closes."}, "notes": ["A shallow level's depth isn't the hybrid's own, since the model takes its mass and permittivity from the study in r²SCAN."], "caution": "Some of these results are doubtful; see the notes after them.", "values": {"host_band_gap_eV": 0.13, "stable_charges": [1, 0], "transition_levels": [{"charges": "+1/0", "above_valence_band_eV": 0.13, "below_conduction_band_eV": 0.0, "kind": "shallow donor"}]}, "structure": {"cell": {"a": 6.05}, "sites": [["La", "4a", 0, 0, 0], ["P", "4b", 0.5, 0.5, 0.5]], "relaxed_in": "r²SCAN+rVV10", "starting_structure": "a measured one from the Crystallography Open Database"}, "ground_state": {"method": "r²SCAN+rVV10", "program": "our DFT code", "energy_above_hull_meV_per_atom": 0, "magnetic_order": "none"}, "notes_on_the_results": {"notes": ["Charges from +1 to −1 were calculated, in a supercell of 54 atoms whose images lie 12.8 Å apart. There, at one mean-value k-point, away from Γ, VASP relaxed seven defect structures with PBEsol, and then, with r²SCAN+rVV10, the best at each charge that the defect held. A relaxation stops, often at its first step in the second functional, once it is predicted to gain under 4 meV more in the first or 8 meV in the second, and that gain is counted. One that runs out of steps may have up to 50 meV left. The size correction (after Kumagai and Oba) uses a static permittivity of 58. Across a direct gap of only 0.32 eV that permittivity may be too large, and so the correction too small. It may also be unconverged.", "VASP then ran HSE06 on two of the defect's structures and on the perfect cell, with the atoms held. Those are the states that were stable in r²SCAN or might become so, and the hybrid hasn't tested any other charge. The valence-band top is the perfect cell's highest level, moved by r²SCAN's step from its k-point to the true top, and the gap of 0.1 eV is HSE06's by our DFT code.", "As the Fermi level rises through the gap, the defect's charge goes from +1 to 0. (+1/0) is shallow: no deeper state of its electron was found, and a hydrogen-like model with a calculated band mass of 0.16 free-electron masses binds it by under 0.01 eV. No negative state was found to be stable in the gap.", "Counting from the valence-band top, the study from r²SCAN+rVV10's energies, in the same gap, has (+1/0) shallow, under 0.01 eV from the conduction-band bottom by a hydrogen-like model.", "At a charge of +1, it has 3 La at 2.41 to 2.44 Å, where P had 6 La at 3.03 Å (of which 3 La are now 3.66 Å away), and lies 0.8 Å off the site.", "In HSE06 some of the charge is in a band at a charge of 0, so that state is left out.", "Much of the conduction-band bottom lies on La, whose 4f levels r²SCAN+rVV10 misplaces, so the defect's levels are less sure than usual. At a charge of −1 the extra electrons spread widely from each of the search's usual starting structures that settled in PBEsol, whose conduction band lies too low. So three distorted starting structures were relaxed again at a k-point where that band lies 0.23 eV higher. None gave a settled structure with those electrons localised in the gap. A DX centre isn't ruled out.", "These further numbers aren't settled. A state at a charge of 0 isn't counted, since some of the charge is in a band. If it is counted, then by HSE06's own states, at +1 and 0, (+1/0) lies 0.67 eV inside the conduction band. The energy of so spread an electron depends on the cell. At its one k-point, the perfect crystal's lowest empty level lies 0.81 eV above the conduction-band bottom, and the electron gains up to 0.09 eV by exchange with itself.", "With so narrow a gap in r²SCAN the bands are far from parabolic, so the band mass is rough, and so is a shallow level's depth. Only the nearest neighbours are listed, so longer bonds may be left out.", "The remaining notes are on the crystal's structure and ground state.", "The ground state's bands, in r²SCAN+rVV10, touch or overlap only slightly, and that functional can close a real gap."]}, "run_times": {"this_property": ["Our DFT code, r²SCAN single point, 2 runs (2 atoms): 4 s (6×6×6 k-mesh) and 7 s (16×16×16 k-mesh) on 4 vCPUs (AMD EPYC).", "Our DFT code, r²SCAN single point with band energies, 4 runs (2 atoms): from 4 s (9×9×9 k-mesh, bands at 3 k-points) to 6 s (9×9×9 k-mesh, bands at 132 k-points) on 4 vCPUs (AMD EPYC), summing to 20 s.", "Our DFT code, HSE06 single point with band energies, 4 runs (2 atoms, 7×7×7 k-mesh): from 13 s (bands at 2 k-points) to 34 s (bands at 6 k-points) on 16 vCPUs (AMD EPYC), summing to 84 s.", "Our DFT code, r²SCAN DFPT Γ-point phonons, permittivity and Born charges with their ground state (2 atoms, 9×9×9 k-mesh, 14×14×14 k-mesh for the density and further k-points of its own for the field's response): 19 s on 4 vCPUs (AMD EPYC).", "pydefect, finite-size charge corrections, 7 runs: 2 to 3 s each on 4 vCPUs, summing to 15 s.", "Its runs, timed or not, include those on the perfect crystal, and the semilocal search for the defect's structures."]}}